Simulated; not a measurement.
{"reaction": "PMe2(SH) → PMe2 + SH", "what": "Loss of SH from dimethyl(sulfanyl)phosphine as a radical, in the gas", "ligands": {"Me": "methyl", "SH": "sulfanyl"}, "about": "Each species is calculated as one uncharged molecule in vacuum, in its lowest form found, whatever its form in a real solid, liquid or vapour. Molecules are chosen to fill series, and some have never been made.", "series": ["Loss of SH from MMe2(SH) as a radical, in the gas", "Loss of X from PMe2X as a radical, in the gas", "Loss of SH from P(SH)Z2 as a radical, in the gas"], "method": {"program": "The DFT code, in Gaussian basis sets, with all electrons and scalar relativity (X2C).", "structures": "Shapes, conformers and spins were searched with the learned potential OrbMol-v2. The lowest few of each spin were then relaxed in PBE0-D3(BJ), which also gave the harmonic vibrations. That used x2c-TZVPPall on C and H, and the energies' basis on other atoms.", "energies": "Single points on those structures, each with a search for lower electronic states, in x2c-TZVPPall (quadruple zeta from K on) with added diffuse functions, and with no counterpoise correction. Open shells are unrestricted, and so is a singlet where that lowers it. Each species has the spin that is lowest in ωB97M-V, which is the main method. ωB97M(2) is a double hybrid.", "CCSD(T)": "On restricted Hartree–Fock orbitals, in x2c-TZVPPall, plus MP2's change on going to x2c-QZVPPall with added diffuse functions. Hf to Hg instead have cc-pwCVTZ-PP and cc-pwCVQZ-PP, with core potentials. The valence is correlated, with any shells just under it, and the rest is frozen. It isn't extrapolated to a complete basis.", "thermal_terms": "An ideal gas at 1 bar, of rigid rotors with PBE0-D3(BJ)'s unscaled harmonic vibrations. The entropy of modes under about 100 cm⁻¹ is damped by Grimme's formula. Only one conformer counts, so entropies and free energies of floppy molecules are rough. All the methods share these terms, and the spin–orbit shift.", "charges_and_bond_orders": "Intrinsic charges and spin populations come from the DFT code's own form of intrinsic atomic orbitals, and bond orders are Wiberg–Mayer indices in similar orbitals.", "spin_orbit_coupling": "Only degenerate radicals' first-order lowering is counted, from their PBE0 orbitals, or for a free atom from the DFT code's built-in PBE atom."}, "check_against_measurements": "This reaction counts as unchecked, as the check had too few cases like it. On 36 measured main-group bond enthalpies (nearly all to H, halogens or alkyls, and none of them to Ga or In), ωB97M-V is off by a mean of 10 kJ/mol (3.1%), and passes the marks that were set beforehand.", "check_of_the_search": "Of 139 random reactions that were searched again, with 2.5 times the effort and other random starts, 0 of 263 species and 2 of 32 saddles came out over 4 kJ/mol lower. The largest fall in a barrier was 41 kJ/mol (13%). The reaction enthalpies moved by a mean of 0.1 kJ/mol (0.04%). That leaves out 1 whose repeat hadn't ended.", "products_less_reactants": {"enthalpy_at_298_K_kJ_per_mol": {"ωB97M-V": 297.1, "PBE0-D3(BJ)": 290.5, "r²SCAN-D4": 281.6, "ωB97M(2)": 296.2, "CCSD(T)": 287.1}, "agreement": "The 5 values agree on its sign. They span 15 kJ/mol, or 5% of ωB97M-V's.", "its_parts_kJ_per_mol": {"ωB97M-V electronic energy": 309.0, "spin–orbit shift": -2.3, "PBE0-D3(BJ) zero-point energy": -14.2, "heating to 298 K": 4.6}, "PBE0-D3(BJ)_entropy_at_298_K_J_per_mol_K": 152, "ωB97M-V_Gibbs_energy_at_1_bar_kJ_per_mol": {"298 K": 252, "500 K": 221, "700 K": 190}, "D3(BJ)_dispersion's_part_of_PBE0's_value_kJ_per_mol": 8.9}, "the_broken_bond_in_PBE0-D3(BJ)": {"ligand": "SH", "distances_Å": {"P–S": 2.125}, "bond_order": 0.97, "relaxed_force_constant_N_per_m": 224, "ligand's_intrinsic_charge_e": -0.16, "ligand's_Bader_charge_e": -0.41, "electronic_energy_to_part_the_unrelaxed_fragments_kJ_per_mol": 303, "their_relaxation_afterwards_kJ_per_mol": {"the rest": -1, "the ligand": 0}}, "ceilings_on_the_rate": {"method": "A rough ceiling, as no path was searched: the equilibrium constant, times the rate at which the two products would rejoin if every collision of hard spheres 5 Å across did so, and at most kT/h. A barrier to rejoining, a change of spin or the need to line up makes the real rate lower, perhaps by powers of ten. It's the forward rate alone, in the high-pressure limit, so a small molecule at a reactor's pressure can be far slower, and a surface far faster. The rates aren't checked against measurements, and an error of 10 kJ/mol changes one 8-fold at 300 °C. The methods share their entropies, whose error can be tenfold too, and isn't in the spread.", "200 °C": {"log10_of_the_rate_per_s": {"ωB97M-V": -14.9, "PBE0-D3(BJ)": -14.2, "r²SCAN-D4": -13.2, "ωB97M(2)": -14.8, "CCSD(T)": -13.8}, "spread_across_methods_in_powers_of_ten": 1.7, "in_ωB97M-V": {"set_by": "the products' parting", "ΔH_kJ_per_mol": 297, "log10_of_the_prefactor_of_exp(−ΔH/RT)_per_s": 17.9}}, "300 °C": {"log10_of_the_rate_per_s": {"ωB97M-V": -9.2, "PBE0-D3(BJ)": -8.6, "r²SCAN-D4": -7.8, "ωB97M(2)": -9.1, "CCSD(T)": -8.3}, "spread_across_methods_in_powers_of_ten": 1.4, "in_ωB97M-V": {"set_by": "the products' parting", "ΔH_kJ_per_mol": 297, "log10_of_the_prefactor_of_exp(−ΔH/RT)_per_s": 17.8}}, "400 °C": {"log10_of_the_rate_per_s": {"ωB97M-V": -5.2, "PBE0-D3(BJ)": -4.7, "r²SCAN-D4": -4.0, "ωB97M(2)": -5.2, "CCSD(T)": -4.5}, "spread_across_methods_in_powers_of_ten": 1.2, "in_ωB97M-V": {"set_by": "the products' parting", "ΔH_kJ_per_mol": 296, "log10_of_the_prefactor_of_exp(−ΔH/RT)_per_s": 17.7}}}, "species": [{"species": "PMe2(SH)", "name": "dimethyl(sulfanyl)phosphine", "formula": "C2H7PS", "spin": "singlet", "starts_relaxed": {"by the learned potential": 24, "by DFT, until clearly higher": 2}, "in_PBE0-D3(BJ)": {"bonds_to_the_centre": [{"ligand": "Me", "count": 2, "distances_Å": {"P–C": 1.838}, "bond_order": 0.98, "relaxed_force_constant_N_per_m": 287, "ligand's_intrinsic_charge_e": -0.17}, {"ligand": "SH", "count": 1, "distances_Å": {"P–S": 2.125}, "bond_order": 0.97, "relaxed_force_constant_N_per_m": 224, "ligand's_intrinsic_charge_e": -0.16}], "angles_degrees": {"C–P–C": [99], "C–P–S": [100]}, "centre's_charge_e": {"intrinsic": 0.51, "Bader": 1.39}, "dipole_moment_D": 1.24, "highest_filled_level_eV": -6.8, "orbital_gap_eV": 6.47, "zero_point_energy_kJ_per_mol": 223.5, "entropy_at_298_K_J_per_mol_K": 336, "strongest_harmonic_infrared_bands_[cm⁻¹,km/mol]": [[482, 20], [924, 21], [969, 23], [1462, 20], [3044, 20]], "atoms_Å": "P 0.000 0.000 0.000; C 0.891 -0.842 -1.370; H 1.263 -1.804 -1.018; H 1.727 -0.253 -1.751; H 0.182 -1.022 -2.182; C -0.288 1.626 -0.808; H 0.625 2.055 -1.223; H -0.711 2.319 -0.081; H -1.013 1.486 -1.613; S 1.645 0.509 1.245; H 1.121 -0.022 2.359"}}, {"species": "PMe2", "name": "dimethylphosphorus", "formula": "C2H6P", "spin": "doublet", "⟨S²⟩_in_ωB97M-V": 0.753, "starts_relaxed": {"by the learned potential": 16, "by DFT, until clearly higher": 1}, "in_PBE0-D3(BJ)": {"bonds_to_the_centre": [{"ligand": "Me", "count": 2, "distances_Å": {"P–C": 1.839}, "bond_order": 1.02, "relaxed_force_constant_N_per_m": 285, "ligand's_intrinsic_charge_e": -0.17}], "angles_degrees": {"C–P–C": [98]}, "centre's_charge_e": {"intrinsic": 0.34, "Bader": 1.01}, "centre's_intrinsic_spin_population": 0.97, "dipole_moment_D": 1.52, "highest_filled_level_eV": -5.94, "orbital_gap_eV": 3.81, "zero_point_energy_kJ_per_mol": 193.1, "entropy_at_298_K_J_per_mol_K": 293, "strongest_harmonic_infrared_bands_[cm⁻¹,km/mol]": [[718, 21], [967, 27], [1459, 22], [3030, 22], [3103, 15]], "atoms_Å": "P 0.000 0.000 0.000; C 0.549 -0.385 -1.713; H -0.306 -0.633 -2.349; H 1.062 0.476 -2.142; H 1.233 -1.237 -1.720; C -0.792 -1.613 0.393; H -1.197 -1.593 1.405; H -0.068 -2.429 0.323; H -1.608 -1.826 -0.304"}}, {"species": "SH", "name": "sulfanyl radical", "formula": "HS", "smiles": "[SH]", "spin": "doublet", "⟨S²⟩_in_ωB97M-V": 0.753}], "run_times": ["search over shapes, conformers and spins, with the learned potential OrbMol-v2, 3 runs (2 to 11 atoms): 11 to 22 s each on 4 vCPUs (AMD EPYC).", "PBE0-D3(BJ) relaxations and vibrations, in the DFT code, 3 runs (2 to 11 atoms): 5 to 73 s each on 4 vCPUs (AMD EPYC).", "single points in four functionals, with PBE0's charges and bond orders, in the DFT code, 3 runs (2 to 11 atoms): 8 to 80 s each on 4 vCPUs (AMD EPYC).", "CCSD(T) in a triple-zeta basis, and MP2 in a quadruple-zeta one, in the DFT code, 2 runs (9 to 11 atoms): 36 to 85 s each on 8 vCPUs (AMD EPYC, Intel Xeon).", "CCSD(T) in a triple-zeta basis, and MP2 in a quadruple-zeta one, in the DFT code (2 atoms): 4 s on 4 vCPUs (AMD EPYC).", "PBE0-D3(BJ) single points of the two unrelaxed fragments, in the DFT code (9 atoms): 7 s on 4 vCPUs (AMD EPYC)."]}